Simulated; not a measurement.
{"series": "Cd through sheets with a six-atom hole (one ring) whose 6 rim atoms each carry one H", "what_changes": "the sheet", "about": "These values are gathered from the members' own records, and the series may have further members that aren't given here. A pair of members is compared in the methods that have both. The methods disagree on it if two put it in opposite orders, each by more than any stated margin, and it's otherwise too close to tell if one is within that margin. Signs are counted likewise. A percentage is null where the mean size is within the margin. Agreement between methods doesn't show that they're right.", "quantities": [{"quantity": "the barrier for one neutral atom to pass through, from where it lands on the upper face (0 where it falls into the opening; a low one can hide a deep trap, as it leaves out the energy to get away), in eV", "methods_and_checks": ["Plane-wave PAW DFT in our DFT code, on a neutral, free-standing sheet. r²SCAN+rVV10 (in TaS₂ and NbS₂, rev-vdW-DF2) relaxed the minima and paths, which the learned potential PET-MAD-S 1.6 proposed, and the other functionals are single points at its structures. The barriers are unchecked, as we found no measured one for a metal's passage through a known opening. Against related measurements, mostly on supported sheets or bulk crystals, r²SCAN+rVV10 missed two of our marks. Taking a top under the free atom's energy plus 0.3 eV as passable, it gave 4 of 5 reported outcomes (3 of them inferred with DFT's help), but not the only one that was blocked, Au at bilayer silica. For K on graphene it gave a binding 46% (0.46 eV) stronger, and a height just over 7% lower, than those on graphite, against marks of 25% and 7%. It met our marks on 6 bond lengths in graphene's holes (1.2% off on average; 4 are EXAFS fits of N-doped carbon powders) and on adatoms' sites and magnetism (5 of 6 right, but not Co's site). The search can miss a lower path or minimum. A second one, with other random starts and twice the effort, moved 5 of 58 random cases' barriers by over 0.1 eV: one down by 0.4 eV (53%), and four up by 8 to 14%. Another learned potential led DFT to a barrier over 0.1 eV lower in 2 of 27 (by 4 to 5%), and to such a deeper minimum in 1 of 28 (by 7% of its binding). Cells about twice as large moved 10 barriers by 0.05 eV on average (1.5% of their mean, but 45% of the smallest), and their binding energies by up to 7%, though the cases that depend most on the k-mesh weren't among them. In 4 cases VASP, on the same structures, differed by up to 0.02 eV in the barrier (at most 8%) and up to 0.13 eV in the binding energy (29% of that one)."], "members": [{"member": "graphene", "r²SCAN+rVV10": 2.56, "HSE06+rVV10": 2.81, "rev-vdW-DF2": 2.56, "RPBE": 2.71}, {"member": "monolayer h-BN", "r²SCAN+rVV10": 1.87, "HSE06+rVV10": 2.07, "rev-vdW-DF2": 1.89, "RPBE": 1.97}], "agreement": {"margin": 0.1, "all methods": {"on_each_member's_sign": {"agree": 2, "disagree": 0}, "on_each_pair's_order": {"agree": 1, "disagree": 0}}, "HSE06+rVV10 against r²SCAN+rVV10": {"on_each_member's_sign": {"agree": 2, "disagree": 0}, "on_each_pair's_order": {"agree": 1, "disagree": 0}, "mean_difference": 0.225, "mean_absolute_difference_as_percent_of_the_mean_size": 10.2, "mean_absolute_difference_in_changes_between_members_as_percent_of_their_mean_size": 7.2}, "rev-vdW-DF2 against r²SCAN+rVV10": {"on_each_member's_sign": {"agree": 2, "disagree": 0}, "on_each_pair's_order": {"agree": 1, "disagree": 0}, "mean_difference": 0.01, "mean_absolute_difference_as_percent_of_the_mean_size": 0.5, "mean_absolute_difference_in_changes_between_members_as_percent_of_their_mean_size": 2.9}, "RPBE against r²SCAN+rVV10": {"on_each_member's_sign": {"agree": 2, "disagree": 0}, "on_each_pair's_order": {"agree": 1, "disagree": 0}, "mean_difference": 0.125, "mean_absolute_difference_as_percent_of_the_mean_size": 5.6, "mean_absolute_difference_in_changes_between_members_as_percent_of_their_mean_size": 7.2}}}, {"quantity": "the atom's binding energy in the deepest minimum that was found at the opening with the sheet's atoms in their places, from the free atom (positive where it binds), in eV", "methods_and_checks": ["Plane-wave PAW DFT in our DFT code, on a neutral, free-standing sheet. r²SCAN+rVV10 (in TaS₂ and NbS₂, rev-vdW-DF2) relaxed the minima and paths, which the learned potential PET-MAD-S 1.6 proposed, and the other functionals are single points at its structures. The barriers are unchecked, as we found no measured one for a metal's passage through a known opening. Against related measurements, mostly on supported sheets or bulk crystals, r²SCAN+rVV10 missed two of our marks. Taking a top under the free atom's energy plus 0.3 eV as passable, it gave 4 of 5 reported outcomes (3 of them inferred with DFT's help), but not the only one that was blocked, Au at bilayer silica. For K on graphene it gave a binding 46% (0.46 eV) stronger, and a height just over 7% lower, than those on graphite, against marks of 25% and 7%. It met our marks on 6 bond lengths in graphene's holes (1.2% off on average; 4 are EXAFS fits of N-doped carbon powders) and on adatoms' sites and magnetism (5 of 6 right, but not Co's site). The search can miss a lower path or minimum. A second one, with other random starts and twice the effort, moved 5 of 58 random cases' barriers by over 0.1 eV: one down by 0.4 eV (53%), and four up by 8 to 14%. Another learned potential led DFT to a barrier over 0.1 eV lower in 2 of 27 (by 4 to 5%), and to such a deeper minimum in 1 of 28 (by 7% of its binding). Cells about twice as large moved 10 barriers by 0.05 eV on average (1.5% of their mean, but 45% of the smallest), and their binding energies by up to 7%, though the cases that depend most on the k-mesh weren't among them. In 4 cases VASP, on the same structures, differed by up to 0.02 eV in the barrier (at most 8%) and up to 0.13 eV in the binding energy (29% of that one)."], "members": [{"member": "graphene", "r²SCAN+rVV10": 0.24, "HSE06+rVV10": 0.22, "rev-vdW-DF2": 0.16, "RPBE": -0.14}, {"member": "monolayer h-BN", "r²SCAN+rVV10": 0.19, "HSE06+rVV10": 0.17, "rev-vdW-DF2": 0.12, "RPBE": -0.14}], "agreement": {"margin": 0.1, "all methods": {"on_each_member's_sign": {"agree": 0, "disagree": 2}, "on_each_pair's_order": {"agree": 0, "disagree": 0, "too_close_to_tell": 1}}, "HSE06+rVV10 against r²SCAN+rVV10": {"on_each_member's_sign": {"agree": 2, "disagree": 0}, "on_each_pair's_order": {"agree": 0, "disagree": 0, "too_close_to_tell": 1}, "mean_difference": -0.02, "mean_absolute_difference_as_percent_of_the_mean_size": 9.3, "mean_absolute_difference_in_changes_between_members_as_percent_of_their_mean_size": null}, "rev-vdW-DF2 against r²SCAN+rVV10": {"on_each_member's_sign": {"agree": 2, "disagree": 0}, "on_each_pair's_order": {"agree": 0, "disagree": 0, "too_close_to_tell": 1}, "mean_difference": -0.075, "mean_absolute_difference_as_percent_of_the_mean_size": 34.9, "mean_absolute_difference_in_changes_between_members_as_percent_of_their_mean_size": null}, "RPBE against r²SCAN+rVV10": {"on_each_member's_sign": {"agree": 0, "disagree": 2}, "on_each_pair's_order": {"agree": 0, "disagree": 0, "too_close_to_tell": 1}, "mean_difference": -0.355, "mean_absolute_difference_as_percent_of_the_mean_size": 165.1, "mean_absolute_difference_in_changes_between_members_as_percent_of_their_mean_size": null}}}]}